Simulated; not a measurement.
{"material": "anatase TiO₂ with 3 Te for Ti in 8 formula units, with its cations in a quasi-random order, stress-free", "wanted": "its permittivity, soft modes and gap, as a capacitor's dielectric", "series": ["anatase TiO₂ with 3 M for Ti in 8 formula units, with its cations in a quasi-random order, stress-free: M changes", "anatase TiO₂ with n times 1 Te for Ti, with its cations in a quasi-random order, stress-free: the share changes"], "method": "Plane-wave PAW DFT in VASP 6.6.1 (a patched build, r10), at 0 K and without spin, in a neutral periodic cell, Ti₅Te₃O₁₆. It has a cutoff of 600 eV, mostly the GW potentials, a correction for Pulay stress, and 8 k-points, moved a quarter of a step off Γ. Its cations' order is the one in that cell whose pair correlations are nearest to a random alloy's. The learned potential PET-MAD searched for distortions from 34 shaken starts, and PBEsol relaxed its lowest 2 minima and went on from the lowest. Each functional relaxed the atoms and the lattice itself, and went on downhill wherever a vibration at Γ was unstable, alone or with a strain, whose stiffness was taken from the learned potential. So only distortions with this cell's period were tried. Force constants are by central differences: along all 69 directions in PBEsol, and along the soft and polar ones (26 in r²SCAN+rVV10 and 25 in the LDA) in the others, with PBEsol's between the rest. Optical permittivities and Born charges are by perturbation theory, which VASP doesn't have for meta-GGAs. So each permittivity that is labelled r²SCAN+rVV10 has that functional's structure and forces, but PBEsol's optical part and Born charges on that structure. For fields of 1 MV/cm, the atoms are relaxed at fixed strain under the field's forces on their zero-field Born charges, with the symmetry that the field leaves. Gaps are on a finer mesh through Γ. A hybrid's is for the r²SCAN+rVV10 structure, as PBEsol's gap there plus the hybrid's change from it on a coarse mesh. The dielectric-dependent hybrid is PBE0 with its share of exact exchange set to 1 over PBEsol's mean optical permittivity there.", "definitions": "Permittivities are relative and at fixed strain, for one domain with classical ions at 0 K, and have no part from moving walls, hopping defects or carriers. a, b and c are the conventional axes of the ideal anatase structure, as this cell deforms them. Where it shears them, values along a, b and c are along the three perpendicular directions that lie nearest to them. A mean is a third of the trace. A numerical range is for every force constant being 0.1 eV/Å² stiffer or softer, and a permittivity is given as over a value where a direction that carries a dipole is too flat to resolve. The permittivity between two fields is the change in electric displacement over the change in field, each applied to the relaxed cell. An axis's soft mode is the lowest transverse vibration that gives at least a tenth of the ions' permittivity along it, or else the one that gives most. Where several give about a tenth, a slight change in the forces can change which that is. A negative frequency is an imaginary one. A polar distortion is one that allows a polarisation which the ions on their ideal sites wouldn't, and may be only a dopant's off-centring. Shifts are from the nearest ideal sites, less the anions' mean shift. Their polarisation has no part from the electrons, and includes that of the atoms that move around a dopant or vacancy, which isn't ferroelectricity. Space groups hold within 0.012 Å, and coordinations are Hoppe's effective ones. A cell's framework is the bonds of the cations on Ti's sites, up to 1.3 times each one's mean length. The cell counts as its phase while it keeps most of the ideal framework's bonds, gains few others, and keeps roughly its shape, so it may be tilted, distorted, or rebuilt around a dopant.", "known_errors": ["Against measurements, where the first method is judged by marks that were set beforehand. In these checks alone, a cell with any polar distortion counts as having a 1/ε of 0, since none of the measured crystals is ferroelectric.", "1/ε of rutile, anatase, SnO₂ and GeO₂ at room temperature, in r²SCAN+rVV10, PBEsol and the LDA: 7 values are off by a mean 27%, 31% and 21%, or with signs −23%, −31% and −19% (mark 20%). That misses.", "1/ε of rutile, titanates and BaZrO₃ under 50 K, in r²SCAN+rVV10, PBEsol and the LDA: 6 values are off by a mean 32%, 49% and 31%, or with signs −27%, −49% and −2.7% (mark 20%). That misses.", "1/ε between undoped oxides or their axes, in r²SCAN+rVV10, PBEsol and the LDA: 20 changes are off by 23%, 24% and 26% of their mean size (mark 50%); the sign is right in 20, 20 and 20 of 20 (mark 80%). That passes. Scored again afterwards, with each polar cell's own permittivity: 20 changes are off by 24%, 26% and 26% of their mean size; the sign is right in 20, 19 and 20 of 20.", "1/ε with doping or alloying, in rutile, perovskites and MgO, where Al in rutile has only a sign, in r²SCAN+rVV10, PBEsol and the LDA: 7 changes are off by 132%, 122% and 136% of their mean size (mark 50%); the sign is right in 8, 5 and 7 of 10 (mark 80%). That misses. Scored again afterwards, with each polar cell's own permittivity: 7 changes are off by 62%, 72% and 63% of their mean size; the sign is right in 8, 6 and 7 of 10.", "SrTiO₃'s permittivity between ±1 MV/cm at room temperature, from a fit that is probably extrapolated, and which of two directions in rutile a field lowers more, in r²SCAN+rVV10, PBEsol and the LDA: 1 value is off by 39%, 54% and 17%, or with signs 39%, 54% and 17% (mark 30%); the sign is right in 1, 1 and 1 of 1 (mark 100%). That misses.", "Undoped oxides' soft modes at room temperature, in r²SCAN+rVV10, PBEsol and the LDA: 11 values are off by a mean 17%, 27% and 15%, or with signs −14%, −27% and −9% (mark 15%). That misses.", "Undoped oxides' lattice constants at room temperature, in r²SCAN+rVV10, PBEsol and the LDA: 12 values are off by a mean 0.2%, 0.3% and 1.2%, or with signs −0.2%, −0.3% and −1.2% (mark 0.5%). That passes.", "Undoped oxides' optical permittivity, which for the first method is PBEsol's on its structure, in r²SCAN+rVV10, PBEsol and the LDA: 7 values are off by a mean 15%, 16% and 15%, or with signs 15%, 16% and 15% (mark 10%). That misses.", "Undoped oxides' gaps, mostly optical ones, in HSE06, the dielectric-dependent hybrid, r²SCAN+rVV10, PBEsol and the LDA: 18 values are off by a mean 8%, 6%, 29%, 42% and 40%, or with signs −2.6%, 3.0%, −29%, −42% and −40% (mark 10%); 11 changes are off by 38%, 20%, 38%, 48% and 43% of their mean size (mark 50%); the sign is right in 10, 11, 10, 9 and 10 of 11 (mark 80%). That passes.", "A ferroelectric cell's permittivity is that of one frozen domain. So a dopant or strain that makes it more polar can lower it here, and yet raise it at room temperature, by bringing the Curie point nearer. No such permittivity has a check against measurements.", "A finer k-mesh moved a soft mode's force constant by up to 0.1 eV/Å² in rutile, anatase and SrTiO₃, which is about 3% of a permittivity of 100, and 30% of one of 1,000. Equivalent axes can differ by as much. Four cases were repeated whole on finer meshes, which moved their gaps by under 1%.", "In the first 63 repeats in Quantum ESPRESSO, with other potentials, PBEsol's 1/ε differed by a median 3%. Soft crystals differed more: KTaO₃'s permittivity was about 330 here and 2,500 there, and BaO's 109 and 75.", "A doped cell is one arrangement, and not an average over them. So the arrangement, and the cell's shape, can decide the sign of a change, and of a trend with the share.", "The learned potential slightly favours polar forms. Of the first 135 cells that were searched again from another seed, two ended lower, by 1 and 4 meV per formula unit. "], "doubts": ["Some of these results are doubtful; see the notes after them."], "static_permittivity_along_a_b_c": {"r²SCAN+rVV10": [28.3, 21.4, 48.4], "PBEsol": [32.3, 23.3, 48.1], "LDA": [26.0, 25.6, 41.7]}, "mean_static_permittivity": {"r²SCAN+rVV10": 32.7, "PBEsol": 34.6, "LDA": 31.1}, "principal_static_permittivities": {"r²SCAN+rVV10": [20.0, 26.6, 51.6], "PBEsol": [22.2, 30.0, 51.6], "LDA": [20.8, 27.9, 44.6]}, "optical_permittivity_along_a_b_c": {"PBEsol on the r²SCAN+rVV10 structure": [5.7, 5.78, 6.15], "PBEsol": [5.86, 5.98, 6.24], "LDA": [6.2, 6.41, 6.47]}, "along c (the most polarisable axis in PBEsol)": {"static_permittivity's_numerical_range": {"r²SCAN+rVV10": [45.5, 52.5], "PBEsol": [43.7, 60.4], "LDA": [39.6, 45.2]}, "permittivity_between_fields_of_±1_MV_per_cm": {"r²SCAN+rVV10": 48.7, "PBEsol": 47.9, "LDA": 41.8}, "polarisation_gained_in_each_field_uC_per_cm2": {"r²SCAN+rVV10": [4.42, 4.03], "PBEsol": [4.12, 4.18], "LDA": [3.65, 3.57]}, "energy_stored_in_each_field_J_per_cm3": {"r²SCAN+rVV10": [2.26, 1.97], "PBEsol": [2.04, 2.1], "LDA": [1.83, 1.77]}}, "soft_mode_along_a_b_c_per_cm": {"r²SCAN+rVV10": [196, 193, 53], "PBEsol": [143, 239, 40], "LDA": [199, 362, 74]}, "its_share_of_the_ions'_permittivity": {"r²SCAN+rVV10": [0.1, 0.07, 0.25], "PBEsol": [0.1, 0.08, 0.23], "LDA": [0.09, 0.08, 0.15]}, "the_cell's_lowest_and_highest_optical_vibration_per_cm": {"PBEsol": [40, 852]}, "gap_eV": {"r²SCAN+rVV10": 2.82, "PBEsol": 2.31, "LDA": 2.27, "HSE06": 3.88, "dielectric-dependent hybrid": 3.93}, "dielectric-dependent_hybrid's_share_of_exact_exchange": 0.17, "space_group": {"r²SCAN+rVV10": "P1, with a polar distortion", "PBEsol": "P1, with a polar distortion", "LDA": "P1, with a polar distortion"}, "a_b_c_A": {"r²SCAN+rVV10": [3.827, 3.645, 11.23], "PBEsol": [3.836, 3.655, 11.15], "LDA": [3.756, 3.578, 11.01]}, "angles_deg": {"r²SCAN+rVV10": [100.7, 86.5, 90.6], "PBEsol": [99.5, 86.4, 90.8], "LDA": [100.0, 86.9, 90.9]}, "volume_per_formula_unit_A3": {"r²SCAN+rVV10": 38.41, "PBEsol": 38.47, "LDA": 36.39}, "mean_polar_shift_of_Ti_along_a_b_c_A": {"r²SCAN+rVV10": [0.014, -0.042, 0.018], "PBEsol": [0.021, -0.032, 0.019], "LDA": [0.021, -0.035, 0.016]}, "polarisation_of_the_ions'_shifts_by_formal_charges_uC_per_cm2": {"r²SCAN+rVV10": 12.0, "PBEsol": 9.2, "LDA": 12.3}, "what_explains_them_in_r²SCAN+rVV10": {"by_element": {"Te": {"mean_bond_A": 1.965, "shortest_bond_A": 1.899, "coordination": 3.5, "largest_shift_A": 0.56, "mean_PBEsol_born_charge_along_a_b_c_e": [4.36, 4.5, 5.88]}, "Ti": {"mean_bond_A": 1.9, "shortest_bond_A": 1.784, "coordination": 4.8, "largest_shift_A": 0.93, "mean_PBEsol_born_charge_along_a_b_c_e": [5.54, 5.56, 5.41]}, "O": {"largest_shift_A": 1.59, "mean_PBEsol_born_charge_along_a_b_c_e": [-2.55, -2.58, -2.79]}}, "framework's_bonds": {"ideal": 48, "lost": 7, "new": 1}, "valence_edge": {"over_the_mean_potential_at_the_oxygen_cores_eV": 122.93, "elements'_shares": {"O": 0.78, "Te": 0.16, "Ti": 0.07}}, "conduction_edge": {"over_the_mean_potential_at_the_oxygen_cores_eV": 125.74, "elements'_shares": {"Ti": 0.95}}}, "changes": {"from": "anatase TiO₂, stress-free", "1000 over the mean static permittivity": {"r²SCAN+rVV10": 9.6, "PBEsol": 9.6, "LDA": 9.8, "methods_agree_on_the_sign": "yes"}, "the permittivity between fields of ±1 MV/cm along the most polarisable axis": {"r²SCAN+rVV10": -8.6, "PBEsol": -14.7, "LDA": -11.3, "methods_agree_on_the_sign": "yes"}, "the gap, in eV": {"r²SCAN+rVV10": 0.27, "PBEsol": 0.17, "LDA": 0.16, "HSE06": 0.19, "dielectric-dependent hybrid": 0.43, "methods_agree_on_the_sign": "yes"}}, "r²SCAN+rVV10_structure": {"cell_A": [[3.811, 3.611, -0.246], [3.84, -3.641, 0.499], [-0.315, 0.941, -11.186]], "fractional_positions": {"Te": "0.9446 0.4204 0.4824; 0.2376 0.6649 0.7717; 0.7506 0.8430 0.2518", "Ti": "0.3421 0.9777 0.5341; 0.3142 0.3261 0.2191; 0.0415 0.0560 0.0145; 0.7317 0.1358 0.7229; 0.5715 0.5492 0.0032", "O": "0.0862 0.5342 0.3349; 0.0103 0.2188 0.6332; 0.9757 0.9468 0.8169; 0.6049 0.1843 0.2697; 0.3305 0.3188 0.0440; 0.1791 0.1321 0.4181; 0.4872 0.8508 0.6980; 0.1130 0.0627 0.1739; 0.1276 0.6833 0.5726; 0.3185 0.7926 0.9369; 0.6136 0.4161 0.8281; 0.5276 0.2312 0.6033; 0.7752 0.8471 0.0520; 0.5893 0.8143 0.4197; 0.8494 0.3427 0.0113; 0.4781 0.6508 0.1877"}}, "notes_on_the_results": {"doubts": ["The anatase cell is partly rebuilt, since its framework has 1 bond that the ideal phase lacks.", "In r²SCAN+rVV10, PBEsol and the LDA the cell is polar, so its permittivity may be a frozen ferroelectric's, and far from that at room temperature."]}, "run_times": ["a search with the learned potential PET-MAD (24 atoms): 244 s on 16 vCPUs (AMD EPYC).", "PBEsol relaxation in VASP, 3 runs (24 atoms): 225 to 469 s each on 16 vCPUs (AMD EPYC).", "PBEsol forces on displaced atoms in VASP, 6 runs (24 atoms): 1,168 to 1,488 s each on 16 vCPUs (AMD EPYC, Intel Xeon).", "r²SCAN+rVV10 relaxation in VASP, 2 runs (24 atoms): 568 to 1,216 s each on 16 vCPUs (AMD EPYC).", "PBEsol permittivity and Born charges by perturbation theory in VASP, 2 runs (24 atoms): 576 to 700 s each on 16 vCPUs (AMD EPYC, Intel Xeon).", "r²SCAN+rVV10 forces on displaced atoms in VASP, 9 runs (24 atoms): 641 to 1,110 s each on 16 vCPUs (AMD EPYC, Intel Xeon).", "r²SCAN+rVV10 relaxation under constant forces in VASP, 2 runs (24 atoms): 933 to 1,092 s each on 16 vCPUs (AMD EPYC).", "r²SCAN+rVV10 levels on a fine mesh in VASP (24 atoms): 640 s on 16 vCPUs (Intel Xeon).", "PBEsol relaxation under constant forces in VASP, 2 runs (24 atoms): 166 to 216 s each on 16 vCPUs (AMD EPYC).", "PBEsol levels on a fine mesh in VASP, 2 runs (24 atoms): 174 to 273 s each on 16 vCPUs (AMD EPYC, Intel Xeon).", "LDA relaxation in VASP (24 atoms): 460 s on 16 vCPUs (AMD EPYC).", "LDA forces on displaced atoms in VASP, 5 runs (24 atoms): 91 to 633 s each on 16 vCPUs (AMD EPYC, Intel Xeon).", "LDA permittivity and Born charges by perturbation theory in VASP (24 atoms): 933 s on 16 vCPUs (AMD EPYC).", "LDA relaxation under constant forces in VASP, 2 runs (24 atoms): 121 to 132 s each on 16 vCPUs (Intel Xeon).", "LDA levels on a fine mesh in VASP (24 atoms): 203 s on 16 vCPUs (Intel Xeon).", "HSE06 single point in VASP (24 atoms): 909 s on 32 vCPUs (AMD EPYC).", "dielectric-dependent hybrid single point in VASP (24 atoms): 1,006 s on 32 vCPUs (AMD EPYC)."]}